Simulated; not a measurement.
{"formula": "C3H3O3N3", "space_group": "C2/c", "property": "refractive index and optical absorption", "method": {"name": "r²SCAN+rVV10 by independent particles, moved to HSE06's gap, without excitons, local fields, phonons or spin–orbit coupling", "program": "dft", "known_error": "In our tests on three crystals of molecules or rare-gas atoms the refractive index was 6 to 9% too high, partly because their relaxed cells are denser than the measured ones."}, "notes": ["Local fields, which are strong in a molecule or a molecular ion, would lower the index most along its bonds, and can halve the birefringence, though they hardly changed a carbonate's.", "The onsets rest on HSE06's gap, which is too narrow in such crystals, and leave out excitons, which lower a real edge and so take back much of that error, or reverse it. In our two tests, that gap lay 0.3 and 0.4 eV above the measured edge of absorption.", "Coordinates of k are in the reciprocal axes of the conventional cell.", "The remaining notes are on the crystal's structure and ground state.", "In a crystal of molecules, the gap in r²SCAN+rVV10 was typically 35 to 45% narrower than by G₀W₀ in our tests."], "structure": {"cell": {"a": 7.588, "b": 6.718, "c": 8.958, "beta": 89.24}, "sites": [["C", "4e", 0, 0.0841, 0.25], ["C", "8f", 0.1001, 0.397, 0.3545], ["H", "4e", 0, 0.6438, 0.25], ["H", "8f", 0.17, 0.1178, 0.4273], ["O", "4e", 0, 0.9026, 0.25], ["O", "8f", 0.1878, 0.4903, 0.4445], ["N", "4e", 0, 0.4913, 0.25], ["N", "8f", 0.095, 0.1934, 0.3501]], "relaxed_in": "r²SCAN+rVV10", "starting_structure": "a measured one from the Crystallography Open Database"}, "values": {"refractive_index_at_long_wavelengths": 1.67, "electronic_permittivity": 2.77, "refractive_index_at_589_nm": 1.69, "refractive_index_at_589_nm_by_polarisation": {"at 40° from a": 1.41, "along b": 1.8, "at 39° from c": 1.82}, "birefringence_at_long_wavelengths": 0.395, "birefringence_at_589_nm": 0.417, "abbe_number": 44, "onset_of_direct_absorption_at_1_per_μm_eV": 6.66, "onset_above_band_gap_eV": 0.11, "onset_of_direct_absorption_at_10_per_μm_eV": 6.92, "direct_absorption_at_589_nm_per_μm": 0, "efficiency_of_an_ideal_solar_cell_0.5_μm_thick_by_direct_absorption_percent": 0.0}, "ground_state": {"method": "r²SCAN+rVV10", "program": "dft", "energy_above_hull_meV_per_atom": 0, "magnetic_order": "none"}, "notes_on_the_results": {"notes": ["Every transition is moved up by 1.30 eV, which makes the least direct gap 6.55 eV, as in HSE06. That is also its band gap.", "The transition across r²SCAN+rVV10's least direct gap, at a point near k = (0, 0.58, 0), is weak: its Kane energy 2|p|²/m is 0.04 eV, as a mean over polarisations. The first transition at that point whose mean Kane energy is 1 eV or more lies 0.34 eV higher.", "Some polarisation reaches 1 per μm at 6.59 eV, and at 6.72 eV all of them do, a spread of 0.12 eV. The first polarisation lies at 22° from a and the last at 34° from c, 79° apart.", "Up to 14 eV, the mean ε₂, smoothed by 0.1 eV, has peaks of 8.6 at 7.5 eV and 0.88 at 10.8 eV.", "The remaining notes are on the crystal's structure and ground state.", "Its volume ends 6% smaller than in the measured structure from which it began. The calculation leaves out thermal and zero-point expansion."]}, "run_times": {"this_property": ["HSE06 single point with band energies (24 atoms, 30 k-points, bands at 7 k-points): 13 s on 16 vCPUs (AMD EPYC).", "r²SCAN+rVV10 single point with independent-particle optics (24 atoms, 96 k-points, 48-point k-mesh for the optics, 105 bands, k·p interpolation between the k-points): 17 s on 16 vCPUs (AMD EPYC).", "r²SCAN+rVV10 single point with independent-particle optics (24 atoms, 96 k-points, 1 k-point for the optics, 39 empty bands): 10 s on 16 vCPUs (AMD EPYC).", "Together these used 11 vCPU-minutes."]}}